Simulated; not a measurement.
{"property": "XPS core-level shifts at a defect", "host": "β-Si₃N₄", "formula": "Si3N4", "space_group": "P6_3/m", "defect": "Al on a site of Si next to a vacancy of N", "symbol": "Al_Si–v_N(+2)", "charge": 2, "series": ["Core-level shifts of Al in β-Si₃N₄", "Core-level shifts of the host's atoms around a guest on a site of Si next to a vacancy of N in β-Si₃N₄"], "method": "Every value is calculated by DFT, and not measured, in the plane-wave PAW program VASP 6.6.1. The cell has 168 sites, on a lattice from r²SCAN in our DFT code, with one mean-value k-point, a cutoff of 410 eV and the PAW files Al_GW, N and Si_GW. The start is the lowest state of this charge in an earlier search of many sites, shapes and spins, in r²SCAN and HSE06. Its relaxation is in the meta-GGA r²SCAN, as a closed shell. That state's bonds, charges and core levels are used to choose at most three atoms, within 5.5 Å of the defect. On that structure, r²SCAN, the screened hybrid HSE06 and the GGA PBEsol give each one's binding energy as the difference of two total energies (ΔSCF), without and with a whole core hole. Its electron leaves the cell, the valence electrons relax, and the atoms and the other core electrons are held. The hole has no spin, and there is no spin–orbit coupling. Such an energy holds a constant of the PAW file, so only its shift is given, from a reference in the same supercell. Our own code aligns each cell with the perfect one by its far atoms' core levels, and takes out the potential of a charged defect's images, as Kumagai and Oba's point charges (Phys. Rev. B 89, 195205) in the crystal's calculated static permittivity. Bader charges are from critic2, with the smooth valence density summed in the whole density's basins, so they can differ from all-electron ones. The warm-ups start from neutral atoms' density, which in a charged cell draws a harmless warning from VASP's mixer (BRMIX).", "definitions": "A positive shift is to a higher binding energy. It's that between two peaks of one sample, with one Fermi level, in the limit of few defects. A defect that moves the Fermi level also moves all the peaks together, which isn't counted. A charged defect's own potential is counted, with no screening by free carriers or by a nearby defect of the other sign. The initial-state part is from the Kohn–Sham core level in the ground state, and the screening part is the rest, which is negative where the electrons screen the hole better than at the reference. The final state is the one that an SCF with a closed shell reached, and there are no satellites, widths or intensities. Few atoms lie beside a dilute defect, so a shift doesn't show that its peak could be seen. A small v is a vacancy.", "lab_check": "This method missed its lab check, whose mark was a mean miss of 25%. On 36 shifts of a host's atom with one or two known bonds changed, r²SCAN's mean miss was 0.63 eV, or 56% of the measured shifts' mean size (59% in HSE06 and 52% in PBEsol). Of the 34 that were measured at 0.3 eV or more, it gave 33 the right sign and 1 almost no shift, but it gave the smaller shift of Si–H in silicon the wrong sign. All are lines of O, C, Si, Ge or As, so no metal's line was checked, and none was measured at a lone defect in a bulk crystal. They are of the same bond at a surface, at an interface or in a film, where its strain, screening and charge differ. Our shift was too large in 13 of the 14 where our defect was charged (mostly O–H), and too small in 15 of the 22 where it was neutral. On 6 shifts between two forms of a guest, mostly in heavily doped or implanted samples, r²SCAN's mean miss was 2.55 eV (89%), with every sign right. Most of that miss is from two shifts in SiO₂ between forms of opposite charge, which it made about 2.5 times too large.", "known_error": "In our tests in r²SCAN, a cell about twice as large moved 35 shifts at 16 charged defects by a mean 0.02 eV (1.5% of their mean size) and at most 0.08, and 12 shifts at 6 neutral ones by a mean 0.04 eV (6%) and at most 0.15, at a deep defect in silicon. A cutoff of 600 eV with harder PAW files for the light elements moved 20 shifts by a mean 0.01 eV (0.7%). Like atoms' core levels in the perfect cells differ by up to 0.04 eV, and mostly by under 0.01, so a shift of under 0.1 eV means little. Searching 61 defects again, with three times the random moves, found a lower state at 7 of their 183 stable charges (4%).", "notes": ["In our tests on a few gas molecules, the frozen core of this PAW file for Al put two Al 2p shifts a mean 0.15 eV (12%) off all-electron ΔSCF's in PySCF.", "In our tests on a few gas molecules, the frozen core of this PAW file for Si made Si 2p shifts about 10% larger than all-electron ΔSCF's in PySCF with bonds to F or Cl, and about 20% with bonds to O."], "lines": [{"line": "Al 2p", "atom": "Al1", "which": "the defect's own Al", "neighbours_in_r²SCAN": "3 N at 1.76 Å", "Bader_charge_in_r²SCAN_e": 2.38, "against": "the line of Al_Si(-1) in the same crystal", "shift_eV": {"r²SCAN": 2.35, "HSE06": 2.43, "PBEsol": 2.3}, "agreement_between_methods": "The three methods agree on the sign. They span 0.13 eV, or 6% of their mean size.", "parts_in_r²SCAN_eV": {"initial_state": 2.33, "screening": 0.02}, "alignment_and_images_included_in_r²SCAN_eV": 1.23, "reference_sites_in_r²SCAN": [{"neighbours": "4 N at 1.83 Å", "Bader_charge_e": 2.42}]}, {"line": "N 1s", "atom": "N2", "which": "the N whose bonds the defect changes most, or one of several such, which is on or near a site of its own, 1.8 Å from the nearest part of the defect", "neighbours_in_r²SCAN": "2 Si at 1.72 Å and 1 Al at 1.76 Å", "Bader_charge_in_r²SCAN_e": -2.32, "against": "the line of N on the same kind of site in the perfect crystal", "shift_eV": {"r²SCAN": 0.51, "HSE06": 0.51, "PBEsol": 0.5}, "shift_from_the_mean_line_of_all_its_sites_eV": {"r²SCAN": 0.61, "HSE06": 0.61, "PBEsol": 0.6}, "agreement_between_methods": "The three methods agree on the sign. They span 0.01 eV, or 2% of their mean size.", "parts_in_r²SCAN_eV": {"initial_state": 0.54, "screening": -0.03}, "alignment_and_images_included_in_r²SCAN_eV": 0.78, "reference_sites_in_r²SCAN": [{"is_this_atom's": true, "share": 0.75, "neighbours": "3 Si at 1.73 to 1.74 Å", "Bader_charge_e": -2.31, "shift_from_the_mean_eV": 0.1}, {"share": 0.25, "neighbours": "3 Si at 1.73 Å", "Bader_charge_e": -2.31, "shift_from_the_mean_eV": -0.3}]}, {"line": "Si 2p", "atom": "Si5", "which": "the Si whose bonds the defect changes most, or one of several such, which is on or near a site of its own, 2.4 Å from the nearest part of the defect", "neighbours_in_r²SCAN": "3 N at 1.66 Å", "Bader_charge_in_r²SCAN_e": 2.96, "against": "the line of Si in the perfect crystal", "shift_eV": {"r²SCAN": 1.73, "HSE06": 1.87, "PBEsol": 1.66}, "agreement_between_methods": "The three methods agree on the sign. They span 0.21 eV, or 12% of their mean size.", "parts_in_r²SCAN_eV": {"initial_state": 1.84, "screening": -0.11}, "alignment_and_images_included_in_r²SCAN_eV": 0.75, "reference_sites_in_r²SCAN": [{"neighbours": "4 N at 1.73 to 1.74 Å", "Bader_charge_e": 3.08}]}], "structure_in_r²SCAN": {"shape": "One Al lies 0.70 Å from a 4-fold site of Si, with 3 N at 1.76 Å. A 3-fold site of N is empty, 2.43 Å from the Al. The empty site of N is of kind 2 of 2, which has 3 Si at 1.73 Å in the perfect crystal.", "largest_force_eV_per_Å": 0.02, "triplet_above_the_closed_shell_at_this_structure_and_k_point_eV": 3.39, "nearest_and_most_shifted_atoms": {"columns": "atom, x, y and z (Å from the defect's middle), Bader charge (e), and initial-state shift (eV; Al 2p, N 1s and Si 2p) from its own site in the perfect crystal, or for one of the defect's own atoms from its reference", "rows": ["Al1 -0.971 0.733 0.000 +2.38 +2.33", "N2 -1.877 -0.779 0.000 -2.32 +0.54", "N3 -0.430 1.350 1.561 -2.33 +0.26", "N4 -0.429 1.350 -1.562 -2.33 +0.26", "Si5 0.705 -3.125 0.000 +2.96 +1.84", "Si6 3.174 0.245 0.000 +2.95 +1.83", "N7 -1.457 3.378 0.000 -2.32 +1.10", "N8 0.973 -0.735 2.778 -2.31 +1.15", "N9 0.974 -0.736 -2.779 -2.31 +1.15", "Si10 -0.604 3.046 1.506 +3.09 +0.64", "Si11 -0.604 3.047 -1.506 +3.09 +0.63", "N12 2.363 -3.195 0.002 -2.29 +1.90", "N13 2.416 1.715 0.000 -2.29 +1.85", "N14 3.471 -0.477 1.467 -2.30 +1.64", "N15 3.471 -0.478 -1.467 -2.30 +1.64", "N16 -0.055 -3.043 1.474 -2.30 +1.61", "N17 -0.055 -3.043 -1.474 -2.30 +1.61"]}, "references": {"Al_Si(-1)": "One Al lies on a 4-fold site of Si, with 4 N at 1.83 Å."}, "primitive_cell_Å": ["0.0000 0.0000 -2.9061", "3.8027 -6.5865 0.0000", "-7.6055 0.0000 0.0000"], "supercell_matrix": [[0, 2, 1], [0, 1, -1], [-4, -1, 0]], "nearest_image_Å": 13.2}, "run_times": ["r²SCAN relaxation in VASP, with core levels and a triplet's single point, 2 runs (167 to 168 atoms): 352 to 885 s each on 16 vCPUs (AMD EPYC, Intel Xeon).", "r²SCAN relaxation of the perfect cell in VASP, with core levels and Bader charges (168 atoms): 447 s on 16 vCPUs (AMD EPYC).", "r²SCAN single point in VASP, and its Bader charges in critic2, 3 runs (167 to 168 atoms): 216 to 274 s each on 16 vCPUs (AMD EPYC).", "r²SCAN single points without a core hole and with each, in VASP, from a semilocal warm-up, 4 runs (167 to 168 atoms): 382 to 740 s each on 16 vCPUs (AMD EPYC).", "HSE06 single point without a core hole, in VASP, from a semilocal warm-up, 3 runs (167 to 168 atoms): 680 to 1,037 s each on 16 vCPUs (AMD EPYC, Intel Xeon).", "HSE06 single point with a core hole, in VASP, from a semilocal warm-up, 7 runs (167 to 168 atoms): 658 to 923 s each on 16 vCPUs (AMD EPYC, Intel Xeon).", "PBEsol single points without a core hole and with each, in VASP, from a semilocal warm-up, 4 runs (167 to 168 atoms): 148 to 309 s each on 16 vCPUs (AMD EPYC, Intel Xeon).", "PBEsol single point without a core hole, in VASP, from a semilocal warm-up (168 atoms): 168 s on 16 vCPUs (AMD EPYC)."]}